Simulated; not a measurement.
{"formula": "La3AgO", "space_group": "Cmcm", "property": "electric field gradients and quadrupole couplings", "method": {"name": "r²SCAN+rVV10", "program": "dft", "known_error": "In our tests on 74 crystals, 83 quadrupole couplings of various elements lay typically 10% from the measured ones, and within 25% four times in five, though small ones can be far off."}, "notes": ["The gradients are for atoms at rest. Vzz is the tensor's principal value of largest size. A coupling is the size of eQVzz/h, for the isotope's tabulated quadrupole moment Q (Stone, IAEA, INDC(NDS)-0833, 2021). A site's number counts its element's sites in the structure's order."], "caution": "Some of these results are doubtful; see the notes after them.", "values": {"sites": {"La1": {"Vzz_1e21_V_per_m2": -9.04, "asymmetry": 0.65, "Vzz_axis": "along c", "isotope": "139La", "quadrupole_coupling_size_MHz": 45.0, "highest_NQR_line_MHz": 9.21}, "La2": {"Vzz_1e21_V_per_m2": 10.9, "asymmetry": 0.02, "Vzz_axis": "at 81° to its shortest bond (to O)", "isotope": "139La", "quadrupole_coupling_size_MHz": 54.3, "highest_NQR_line_MHz": 11.6}, "Ag": {"Vzz_1e21_V_per_m2": 5.61, "asymmetry": 0.47}, "O": {"Vzz_1e21_V_per_m2": -0.32, "asymmetry": 0.15, "isotope": "17O", "quadrupole_coupling_size_MHz": 0.2, "highest_NQR_line_MHz": 0.06}}}, "structure": {"cell": {"a": 3.859, "b": 12.983, "c": 10.086}, "sites": [["La", "4c", 0, 0.0563, 0.25], ["La", "8f", 0, 0.3756, 0.0538], ["Ag", "4c", 0, 0.753, 0.25], ["O", "4a", 0, 0, 0]], "relaxed_in": "r²SCAN+rVV10", "starting_structure": "a calculated one from the Alexandria database"}, "ground_state": {"method": "r²SCAN+rVV10", "program": "dft", "energy_above_hull_meV_per_atom": 32, "magnetic_order": "none"}, "notes_on_the_results": {"notes": ["At Ag and O, a coarser mesh of k-points may change the gradient by up to a quarter, or by 0.04 × 10²¹ V/m² where it is small.", "The remaining notes are on the crystal's structure and ground state.", "Another structure of this formula, one built by analogy with a form of La₃AuO, in space group Pnma, lies 12 meV per atom below the crystal."]}, "run_times": {"this_property": ["r²SCAN+rVV10 single point with electric field gradients, 2 runs (10 atoms): 12 s (800 k-points) and 27 s (1,536 k-points) on 16 vCPUs (AMD EPYC)."]}}